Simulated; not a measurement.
{"formula": "SrAg", "space_group": "Pnma", "property": "optical response and colour of a metal", "method": {"name": "r²SCAN", "program": "dft", "known_error": "In our tests on 21 metals, its reflectance near 633 nm missed the measured one by 4 percentage points in the median, but by 19 to 28 in copper, TiN and AuAl₂, and in an earlier test by 38 in VN."}, "notes": ["The spectrum is that of independent particles, without local fields or spin–orbit coupling. The free electrons' damping isn't calculated, but taken as 0.1 eV. The transitions between bands are smeared by 0.1 eV, and their lifetimes, which would smooth peaks and dips, are left out.", "A reflectance is a flat surface's at normal incidence, and the colour is that of its mirror reflection in daylight. They and ε are means over polarisations. The film is free-standing and has that mean ε, and the sunlight is AM1.5G. The sphere is far smaller than the wavelength, and a value for a range is a mean over photon energy. The dip is the lowest clear local minimum from 390 to 750 nm, and its place is only rough.", "r²SCAN puts the filled d bands of Ag too high, so any transitions from them begin too low, in a true metal by some tenths of an eV.", "The lowest plasmon is taken as the first energy at which ε₁ rises through zero with an ε₂ under 2, or under 5 if that zero is sharp. The strongest peak of energy loss can lie far higher.", "The remaining notes are on the crystal's structure and ground state.", "A crystal with this formula and space group has been made, but this one began from another, predicted structure, and needn't have the same arrangement of atoms."], "structure": {"cell": {"a": 8.315, "b": 4.772, "c": 6.367}, "sites": [["Sr", "4c", 0.1805, 0.25, 0.1309], ["Ag", "4c", 0.0336, 0.25, 0.6193]], "relaxed_in": "r²SCAN", "starting_structure": "a calculated one from the Alexandria database"}, "values": {"unscreened_plasma_energy_of_free_electrons_eV": 3.75, "least_unscreened_plasma_energy_over_polarisations_eV": 3.12, "polarisation_of_plasmon_and_onset": "along b", "lowest_plasmon_eV": 4.29, "interband_onset_eV": null, "width_of_clear_window_above_plasmon_eV": 0.0, "reflectance_percent": {"450 nm": 62, "550 nm": 60, "633 nm": 65, "650 nm": 65}, "permittivity_at_633_nm": {"ε1": -8.3, "ε2": 9.2}, "dip_in_reflectance": {"wavelength_nm": 520, "reflectance_percent": 59}, "interband_ε2": {"0.5 eV": 50, "0.75 eV": 52, "1 eV": 32, "1.25 eV": 20, "1.5 eV": 13, "2 eV": 8.6, "3 eV": 3.4, "5 eV": 2.5}, "plasmonic_quality_−ε1/ε2_at_633_nm": 0.9, "colour_CIELAB": {"L*": 82, "a*": 4, "b*": 0, "C*": 4}, "sunlight_absorbed_by_an_opaque_piece_percent": 33, "daylight_through_a_10_nm_film_percent": 45, "width_of_hyperbolic_range_eV": 0.0, "absorption_of_a_small_sphere_in_water_um2_per_um3": {"400 to 700 nm": 42, "700 to 1350 nm": 6.4}, "mean_interband_ε2_from_800_to_2500_nm": 33}, "ground_state": {"method": "r²SCAN", "program": "dft", "energy_above_hull_meV_per_atom": 0, "magnetic_order": "none"}, "notes_on_the_results": {"notes": ["The free electrons' plasma energy is 3.75 eV (3.9 along a, 4.2 along b and 3.1 along c). The plasmon is given for light polarised along b, where the crystal conducts best. With the transitions between bands, the lowest plasmon lies at 4.29 eV, where that polarisation's ε₁ rises through zero and ε₂, with the free electrons' part, is 1.3. By axis, the lowest plasmons are: 4.22 eV along a, 4.29 eV along b and 4.46 eV (a zero at 0.60 eV is too damped) along c.", "Up to 8 eV, the mean ε₂ of the transitions between bands has local peaks of 51 at 0.6 eV and 3.2 at 6.2 eV. For light polarised along b, the ε₂ of the transitions between bands is already over 1 at 0.3 eV, the lowest energy that is looked at, so no onset is given. It is over 1 at the plasmon, so no clear window, in which it would stay under 1, opens there.", "At 633 nm, by axis, ε is −8.7 + 11i along a, −10 + 7.3i along b and −5.8 + 9.1i along c. Depending on the polarisation, it reflects 64% along a, 73% along b and 58% along c, a contrast of 15 points.", "Between 0.5 and 5 eV, a small sphere of it in water absorbs with its most prominent peak at 3.55 eV, where its cross-section for each volume is 133 μm² per μm³ and ε is −3.1 + 2.3i for the polarisation that absorbs most. The sphere's plasmon needs ε₁ near −3.5 and a small ε₂.", "From 7.43 eV to 8 eV, the highest that is looked at, ε₁ is negative for one polarisation and positive for another, and that is the widest of several such stretches. But to count as hyperbolic it has to be larger in size than ε₂ in both, and no such range is 0.05 eV wide. Within that stretch it comes nearest at 7.52 eV, where ε is −0.33 + 1.5i along a, 0.12 + 1.5i along b and −0.01 + 1.5i along c."]}, "run_times": {"this_property": ["r²SCAN single point with independent-particle optics (8 atoms, 240 k-points, 120-point k-mesh for the optics, 148 bands, k·p interpolation between the k-points): 4.1 min on 4 vCPUs (Intel Xeon)."]}}